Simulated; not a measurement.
{"formula": "Zr3Co", "space_group": "I-42m", "property": "electric field gradients and quadrupole couplings", "method": {"name": "r²SCAN", "program": "dft", "known_error": "In our tests on 74 crystals, none a known magnet or with a U, 83 quadrupole couplings lay typically 10% from the measured ones, but small ones can be far off, and in four salts with nearly degenerate d orbitals Fe's Mössbauer splittings were mostly 1.6 to 3 times too large."}, "notes": ["The gradients are for atoms at rest. Vzz is the tensor's principal value of largest size. A coupling is the size of eQVzz/h, for the isotope's tabulated quadrupole moment Q (Stone, IAEA, INDC(NDS)-0833, 2021). A site's number counts its element's sites in the structure's order.", "The remaining notes are on the crystal's structure and ground state.", "r²SCAN puts the magnetic metals Cr, Fe and Co too low in energy beside many of their compounds, so one that has been made can seem unstable, most of all where that element is among its competing phases."], "caution": "Some of these results are doubtful; see the notes after them.", "values": {"sites": {"Zr1": {"Vzz_1e21_V_per_m2": -8.44, "asymmetry": 0.82, "isotope": "91Zr", "quadrupole_coupling_size_MHz": 35.9, "highest_NQR_line_MHz": 9.78}, "Zr2": {"Vzz_1e21_V_per_m2": 14.3, "asymmetry": 0.13, "isotope": "91Zr", "quadrupole_coupling_size_MHz": 60.9, "highest_NQR_line_MHz": 18.2}, "Zr3": {"Vzz_1e21_V_per_m2": 4.3, "asymmetry": 0.23, "isotope": "91Zr", "quadrupole_coupling_size_MHz": 18.3, "highest_NQR_line_MHz": 5.44}, "Co": {"Vzz_1e21_V_per_m2": 4.61, "asymmetry": 0.93, "Vzz_axis": "at right angles to c (towards a neighbouring Zr)", "isotope": "59Co", "quadrupole_coupling_size_MHz": 46.8, "highest_NQR_line_MHz": 9.08}}}, "structure": {"cell": {"a": 10.496, "c": 5.675}, "sites": [["Zr", "8f", 0.3582, 0, 0], ["Zr", "8i", 0.0975, 0.0975, 0.2474], ["Zr", "8i", 0.2017, 0.2017, 0.7368], ["Co", "8g", 0.2939, 0, 0.5]], "relaxed_in": "r²SCAN", "starting_structure": "a calculated one from the Alexandria database"}, "ground_state": {"method": "r²SCAN", "program": "dft", "energy_above_hull_meV_per_atom": 70, "magnetic_order": "antiferromagnetic", "kind_of_order_is_decided_in_this_method": false}, "notes_on_the_results": {"notes": ["By Löwdin's projections, Co's d orbitals hold 7.89 electrons, and dxy + dx²−y² − (dxz + dyz)/2 − dz² is −0.01, with z along the axis of Vzz. These counts move charge from anions to cations, so they compare only between sites with like neighbours, and to about 0.03 electron. A positive imbalance makes Vzz more positive, but uneven p orbitals, which aren't counted, often outweigh it.", "At Zr1, Zr2 and Zr3, a coarser mesh of k-points may change the gradient by up to a quarter, or by 0.04 × 10²¹ V/m² where it is small.", "The gradients are those of the magnetic state, whose order, uneven filling of the orbitals or slight distortion can give a site a gradient or an asymmetry that the structure's symmetry forbids. Where it makes a site's atoms differ, the largest is given. Vzz runs from +9.6 to +14.3 at Zr2 and from −2.63 to +4.30 at Zr3. An NQR line leaves out the hyperfine field of that order, which would split it.", "Where the asymmetry is near 1, Vzz's sign and axis say little.", "The remaining notes are on the crystal's structure and ground state.", "Another structure of this formula, a measured one (COD 1524752) in space group Cmcm, lies 46 meV per atom below the crystal.", "The magnetic order is undecided, since the lowest states are too close to rank with confidence. DFT often gives a metal weak moments that the real one lacks, so this one's may not be real.", "In its magnetic order, a distortion strains the crystal by up to 1.9% and shifts atoms by up to 0.03 Å, which is averaged out in the structure that is given."]}, "run_times": {"this_property": ["r²SCAN single point with electric field gradients, 2 runs (32 atoms, spin-polarised): 5.2 min (80 k-points) and 11 min (180 k-points) on 16 vCPUs (Intel Xeon).", "r²SCAN single point (32 atoms, 160 k-points, spin-polarised): 16 min on 16 vCPUs (Intel Xeon).", "Together these used 8.5 vCPU-hours."]}}